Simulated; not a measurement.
{"material": "amorphous Sr₀.₇Y₀.₃O₁.₁₅ on Ge", "family": "amorphous insulators on silicon, germanium and other cubic channels", "design": {"channel": "Ge", "host": "Sr", "guest": "Y", "share": 0.3, "nitrogen": 0}, "what": "one periodic stack of amorphous Sr₀.₇Y₀.₃O₁.₁₅ and Ge(001), with two interfaces", "formula": "Sr42Y18Ge88O85", "method": "A stack is periodic, with two abrupt interfaces on Ge(001), and has no native oxide, interlayer, hydrogen or fixed charge. The insulator has just enough extra anions to take the electrons of the faces' cut bonds. The insulator was melted and quenched between the faces by the learned potential PET-MAD, with every mass set to 25 u, under restraints that keep the channel whole, its back bonds free of anions, the anions apart and the film unpolarised. Then r²SCAN relaxed it for up to about eight steps at one k-point, with the channel's inner planes held, and lined up the two sides by the potentials at their atoms. The insulator's edges are medians over 6 cells of the glass alone, which PET-MAD quenched and r²SCAN relaxed. They are from PBE0 with 1/ε∞ of exact exchange, in one snapshot of PET-MAD's zero-point and 300 K vibrations. The channel's edges are HSE06's at r²SCAN's lattice, with the valence edge raised as spin–orbit coupling raises r²SCAN's. The code is our DFT code, but for the channel's lattice and spin–orbit shift and the glass's ε∞, which are VASP's.", "check_against_measurements": {"summary": "This method failed its check, against internal photoemission from one group on 12 channels and photoemission from seven groups on silicon. Between channels, a change in the insulator's conduction edge over the channel's valence edge was 0.68 eV off (root mean square), where 0.5 was allowed and predicting no change gives 0.70. A change of insulator was 0.69 eV off for electrons, against 0.64, and 0.87 for holes, against 0.92. Without silica, both were about twice as far off as predicting no change. Against internal photoemission, the conduction edges of insulators other than silica lay 0.5 eV too low on silicon, on average, and 0.5 eV too high on germanium. Barriers for holes were 0.7 eV too high on average, and Al₂O₃'s and HfO₂'s on silicon 0.9 to 2.3 eV too high. Nine of the alloy channels weren't compared, SiGe among them. The channel's gap, which the barrier for electrons subtracts, is unchecked, as are the density, the permittivity and the bonds.", "properties": {}}, "caveats": ["The potential feels no long-range field, and it sets where the ions near the interface end up, and so the interface's dipole. Melting eight pairs again in r²SCAN moved their mean barriers by up to 0.7 eV, and the standard errors leave that out.", "A stack has a gap if r²SCAN gives it over 0.3 eV at its one k-point. The others are averaged in, and the mean is unsound if they are the majority.", "By our own rule, a cell is partly crystallised if its cations' strongest Bragg peak is over half a perfect crystal's. Glassy ones have 0.15 to 0.4 of it, and some lie between.", "The hybrid's gaps of these glasses can miss those of real films by about 2 eV either way. Silica's is 9.9 eV against a measured 8.9 (Afanas'ev and Stesmans, 2000)."], "this_stack": {"electron_barrier_ev": 1.761, "hole_barrier_ev": 2.291, "r2scan_gap_at_one_k_point_ev": 0.874}, "mean_of_all_stacks": {"electron_barrier_ev": 2.061, "hole_barrier_ev": 1.992, "percent_with_a_gap": 100.0}, "partly_crystallised": false, "strongest_bragg_peak_of_the_cations": 0.234, "mean_atom_of_the_channel_faces": {"bonds_to_insulator_anions": 2.0, "bonds_to_insulator_cations": 0.0, "bonds_along_the_face": 0.0, "share_with_under_four_bonds": 0.0}, "largest_force_left_ev_angstrom": 0.112, "quench_ps": 13.8, "structure_from_learned_potential": {"lattice_angstrom": [[11.361, 0.0, 0.0], [0.0, 11.361, 0.0], [0.0, 0.0, 38.638]], "sites_fractional": [["Ge", 0.0059, 0.9827, 0.3648], ["Ge", 0.2772, 0.2654, 0.37], ["Ge", 0.9785, 0.4754, 0.369], ["Ge", 0.2757, 0.7715, 0.3692], ["Ge", 0.4877, 0.9971, 0.3649], ["Ge", 0.7686, 0.2692, 0.377], ["Ge", 0.4835, 0.4799, 0.3734], ["Ge", 0.7767, 0.767, 0.37], ["Ge", 0.1272, 0.3699, 0.334], ["Ge", 0.3803, 0.1362, 0.3284], ["Ge", 0.1313, 0.8628, 0.3279], ["Ge", 0.3803, 0.6194, 0.3345], ["Ge", 0.6274, 0.3742, 0.3359], ["Ge", 0.8802, 0.1337, 0.3352], ["Ge", 0.6305, 0.8738, 0.3336], ["Ge", 0.8749, 0.6219, 0.3316], ["Ge", 0.0029, 0.2506, 0.2954], ["Ge", 0.2515, 0.0033, 0.2941], ["Ge", 0.9975, 0.745, 0.2934], ["Ge", 0.2478, 0.5014, 0.2965], ["Ge", 0.5086, 0.2568, 0.2942], ["Ge", 0.7537, 0.0045, 0.2968], ["Ge", 0.5017, 0.7488, 0.2962], ["Ge", 0.7466, 0.4987, 0.2959], ["Ge", 0.125, 0.125, 0.2573], ["Ge", 0.375, 0.375, 0.2573], ["Ge", 0.125, 0.625, 0.2573], ["Ge", 0.375, 0.875, 0.2573], ["Ge", 0.625, 0.125, 0.2573], ["Ge", 0.875, 0.375, 0.2573], ["Ge", 0.625, 0.625, 0.2573], ["Ge", 0.875, 0.875, 0.2573], ["Ge", 0.0, 0.0, 0.2205], ["Ge", 0.25, 0.25, 0.2205], ["Ge", 0.0, 0.5, 0.2205], ["Ge", 0.25, 0.75, 0.2205], ["Ge", 0.5, 0.0, 0.2205], ["Ge", 0.75, 0.25, 0.2205], ["Ge", 0.5, 0.5, 0.2205], ["Ge", 0.75, 0.75, 0.2205], ["Ge", 0.125, 0.375, 0.1838], ["Ge", 0.375, 0.125, 0.1838], ["Ge", 0.125, 0.875, 0.1838], ["Ge", 0.375, 0.625, 0.1838], ["Ge", 0.625, 0.375, 0.1838], ["Ge", 0.875, 0.125, 0.1838], ["Ge", 0.625, 0.875, 0.1838], ["Ge", 0.875, 0.625, 0.1838], ["Ge", 0.0, 0.25, 0.147], ["Ge", 0.25, 0.0, 0.147], ["Ge", 0.0, 0.75, 0.147], ["Ge", 0.25, 0.5, 0.147], ["Ge", 0.5, 0.25, 0.147], ["Ge", 0.75, 0.0, 0.147], ["Ge", 0.5, 0.75, 0.147], ["Ge", 0.75, 0.5, 0.147], ["Ge", 0.125, 0.125, 0.1103], ["Ge", 0.375, 0.375, 0.1103], ["Ge", 0.125, 0.625, 0.1103], ["Ge", 0.375, 0.875, 0.1103], ["Ge", 0.625, 0.125, 0.1103], ["Ge", 0.875, 0.375, 0.1103], ["Ge", 0.625, 0.625, 0.1103], ["Ge", 0.875, 0.875, 0.1103], ["Ge", 0.001, 0.9993, 0.0712], ["Ge", 0.2515, 0.2484, 0.0737], ["Ge", 0.9962, 0.5035, 0.0734], ["Ge", 0.2522, 0.7476, 0.0725], ["Ge", 0.5015, 0.0009, 0.0752], ["Ge", 0.7516, 0.2477, 0.0726], ["Ge", 0.5029, 0.4974, 0.0714], ["Ge", 0.7542, 0.7467, 0.0723], ["Ge", 0.1246, 0.3762, 0.0395], ["Ge", 0.3808, 0.1245, 0.0381], ["Ge", 0.1291, 0.8723, 0.0346], ["Ge", 0.3793, 0.6245, 0.0348], ["Ge", 0.6289, 0.3702, 0.0342], ["Ge", 0.8747, 0.1249, 0.0343], ["Ge", 0.6307, 0.8823, 0.0396], ["Ge", 0.8711, 0.6192, 0.0331], ["Ge", 0.9871, 0.2743, 0.0014], ["Ge", 0.2795, 0.9838, 0.0011], ["Ge", 0.0218, 0.7263, 0.9986], ["Ge", 0.2362, 0.5046, 0.0013], ["Ge", 0.5216, 0.223, 0.999], ["Ge", 0.7323, 0.0118, 0.998], ["Ge", 0.4957, 0.7752, 0.0037], ["Ge", 0.7635, 0.4728, 0.994], ["O", 0.4577, 0.2602, 0.9588], ["O", 0.6576, 0.9584, 0.7402], ["Y", 0.1411, 0.3804, 0.663], ["O", 0.0988, 0.5881, 0.5521], ["O", 0.651, 0.4262, 0.6832], ["O", 0.7765, 0.708, 0.4115], ["Sr", 0.8657, 0.043, 0.4322], ["Sr", 0.5428, 0.1463, 0.4579], ["Sr", 0.3705, 0.9804, 0.7359], ["O", 0.251, 0.0437, 0.9601], ["O", 0.5668, 0.107, 0.8871], ["O", 0.9483, 0.3303, 0.5626], ["O", 0.3214, 0.8276, 0.6045], ["Sr", 0.2568, 0.2687, 0.4698], ["Y", 0.5896, 0.2739, 0.9102], ["O", 0.1249, 0.609, 0.9893], ["Y", 0.7762, 0.7215, 0.4676], ["Sr", 0.1196, 0.5952, 0.923], ["O", 0.8776, 0.3687, 0.9817], ["Sr", 0.1343, 0.0914, 0.8555], ["O", 0.2635, 0.4413, 0.9605], ["O", 0.5757, 0.0027, 0.6555], ["Sr", 0.1112, 0.4957, 0.7439], ["O", 0.7477, 0.8911, 0.8314], ["O", 0.2961, 0.6993, 0.9204], ["Sr", 0.693, 0.9155, 0.5226], ["O", 0.6911, 0.6911, 0.7754], ["O", 0.7037, 0.5214, 0.9553], ["Y", 0.6402, 0.0687, 0.6058], ["O", 0.064, 0.9941, 0.4079], ["Y", 0.5681, 0.8412, 0.7805], ["O", 0.5266, 0.7461, 0.8933], ["O", 0.3122, 0.9433, 0.8778], ["Y", 0.2521, 0.241, 0.9484], ["Y", 0.9308, 0.8409, 0.8562], ["O", 0.0989, 0.4697, 0.8727], ["Sr", 0.7669, 0.9585, 0.683], ["O", 0.9464, 0.3739, 0.6509], ["Sr", 0.4903, 0.9265, 0.925], ["O", 0.0579, 0.2201, 0.9643], ["Y", 0.7048, 0.5966, 0.5395], ["O", 0.1547, 0.5585, 0.685], ["Sr", 0.2555, 0.2434, 0.599], ["O", 0.8218, 0.0094, 0.6215], ["Sr", 0.5268, 0.7988, 0.634], ["O", 0.7635, 0.173, 0.7872], ["Sr", 0.6572, 0.7045, 0.8477], ["O", 0.7525, 0.5873, 0.5947], ["O", 0.6271, 0.1222, 0.5189], ["Y", 0.8748, 0.6407, 0.7713], ["Sr", 0.0236, 0.7434, 0.5213], ["O", 0.4351, 0.1203, 0.5946], ["O", 0.498, 0.0342, 0.7913], ["O", 0.4804, 0.0323, 0.4087], ["O", 0.2375, 0.9343, 0.6887], ["O", 0.8418, 0.6757, 0.8804], ["Sr", 0.4072, 0.9471, 0.5609], ["O", 0.8321, 0.7531, 0.539], ["Y", 0.1024, 0.101, 0.7026], ["Sr", 0.3016, 0.7069, 0.6982], ["Sr", 0.9579, 0.6798, 0.6827], ["O", 0.1871, 0.6689, 0.7772], ["Sr", 0.212, 0.6324, 0.6035], ["O", 0.9644, 0.4987, 0.8046], ["O", 0.1231, 0.1348, 0.6441], ["O", 0.4651, 0.7504, 0.8199], ["Sr", 0.8898, 0.4507, 0.8652], ["O", 0.3747, 0.3742, 0.3879], ["Y", 0.3459, 0.7525, 0.8674], ["Sr", 0.89, 0.1289, 0.93], ["Sr", 0.1526, 0.9169, 0.632], ["O", 0.2974, 0.5714, 0.8375], ["Sr", 0.2957, 0.2594, 0.762], ["Sr", 0.4706, 0.2716, 0.5378], ["Sr", 0.1057, 0.8659, 0.772], ["O", 0.9666, 0.6626, 0.4683], ["O", 0.189, 0.0679, 0.7532], ["O", 0.5689, 0.7444, 0.9655], ["Sr", 0.4701, 0.5808, 0.9319], ["O", 0.3428, 0.4706, 0.7507], ["O", 0.5429, 0.5408, 0.4096], ["Sr", 0.759, 0.2897, 0.537], ["Y", 0.9381, 0.4775, 0.4547], ["Sr", 0.974, 0.1917, 0.7747], ["Sr", 0.8344, 0.3532, 0.7002], ["Sr", 0.7484, 0.0988, 0.8464], ["Sr", 0.8425, 0.9358, 0.7725], ["O", 0.9909, 0.7583, 0.9551], ["Sr", 0.4455, 0.4168, 0.6959], ["O", 0.9713, 0.7542, 0.8086], ["O", 0.8829, 0.8866, 0.3808], ["O", 0.924, 0.0852, 0.7208], ["O", 0.8931, 0.5321, 0.7252], ["O", 0.2766, 0.2499, 0.8241], ["Sr", 0.9233, 0.1998, 0.6139], ["O", 0.0334, 0.5443, 0.406], ["Y", 0.1031, 0.6146, 0.8297], ["O", 0.6027, 0.4357, 0.549], ["O", 0.2327, 0.2323, 0.8964], ["O", 0.7781, 0.269, 0.8909], ["O", 0.7144, 0.2451, 0.5984], ["Y", 0.2834, 0.3864, 0.863], ["O", 0.2352, 0.7913, 0.4129], ["O", 0.3285, 0.063, 0.4694], ["Sr", 0.6521, 0.6316, 0.704], ["O", 0.6169, 0.7079, 0.4999], ["O", 0.3938, 0.8847, 0.9867], ["Y", 0.2795, 0.002, 0.4212], ["O", 0.4664, 0.3967, 0.889], ["O", 0.9461, 0.7881, 0.7367], ["O", 0.776, 0.5094, 0.4872], ["O", 0.3548, 0.9081, 0.3669], ["Y", 0.6089, 0.1294, 0.7564], ["O", 0.82, 0.9038, 0.4717], ["O", 0.9928, 0.0226, 0.8124], ["O", 0.4589, 0.3233, 0.4778], ["O", 0.3269, 0.3138, 0.6561], ["Sr", 0.4145, 0.093, 0.8457], ["O", 0.4261, 0.7727, 0.7474], ["Y", 0.3666, 0.6224, 0.7849], ["Sr", 0.1535, 0.8862, 0.9213], ["O", 0.8767, 0.3778, 0.3934], ["O", 0.062, 0.3808, 0.4826], ["Sr", 0.0273, 0.7529, 0.4163], ["O", 0.7805, 0.9545, 0.9587], ["O", 0.9834, 0.9968, 0.8916], ["O", 0.7525, 0.7574, 0.6652], ["O", 0.2352, 0.1888, 0.4071], ["O", 0.6004, 0.896, 0.58], ["Y", 0.1024, 0.4022, 0.538], ["Sr", 0.6362, 0.4306, 0.6172], ["Sr", 0.5543, 0.5032, 0.4689], ["O", 0.4558, 0.1843, 0.7243], ["O", 0.0332, 0.7379, 0.6238], ["O", 0.4664, 0.6319, 0.6707], ["O", 0.2557, 0.291, 0.5377], ["Sr", 0.9501, 0.5086, 0.6014], ["O", 0.7272, 0.1982, 0.4153], ["O", 0.1146, 0.7565, 0.8693], ["Sr", 0.7729, 0.7329, 0.9393], ["Sr", 0.8251, 0.7945, 0.6045], ["Sr", 0.4013, 0.1169, 0.6613], ["O", 0.6304, 0.1227, 0.981], ["O", 0.11, 0.2913, 0.7205], ["O", 0.1547, 0.4266, 0.6077]]}, "structure_after_r2scan": {"lattice_angstrom": [[11.361, 0.0, 0.0], [0.0, 11.361, 0.0], [0.0, 0.0, 38.638]], "sites_fractional": [["Ge", 0.0019, 0.9789, 0.3623], ["Ge", 0.277, 0.2614, 0.3685], ["Ge", 0.9787, 0.4756, 0.3674], ["Ge", 0.2715, 0.7698, 0.367], ["Ge", 0.4821, 0.9927, 0.3658], ["Ge", 0.7695, 0.2679, 0.372], ["Ge", 0.4861, 0.477, 0.3724], ["Ge", 0.7753, 0.764, 0.3663], ["Ge", 0.128, 0.3695, 0.3336], ["Ge", 0.3821, 0.1327, 0.3281], ["Ge", 0.1302, 0.8619, 0.3263], ["Ge", 0.3811, 0.6179, 0.3345], ["Ge", 0.6267, 0.3745, 0.334], ["Ge", 0.8815, 0.1312, 0.3329], ["Ge", 0.6267, 0.8743, 0.3335], ["Ge", 0.8758, 0.6196, 0.3297], ["Ge", 0.0038, 0.2515, 0.2943], ["Ge", 0.2525, 0.0027, 0.2935], ["Ge", 0.9967, 0.7444, 0.2922], ["Ge", 0.2487, 0.5013, 0.296], ["Ge", 0.5073, 0.2554, 0.2933], ["Ge", 0.7518, 0.0026, 0.2959], ["Ge", 0.4999, 0.7484, 0.2957], ["Ge", 0.7463, 0.4977, 0.2943], ["Ge", 0.125, 0.125, 0.2573], ["Ge", 0.375, 0.375, 0.2573], ["Ge", 0.125, 0.625, 0.2573], ["Ge", 0.375, 0.875, 0.2573], ["Ge", 0.625, 0.125, 0.2573], ["Ge", 0.875, 0.375, 0.2573], ["Ge", 0.625, 0.625, 0.2573], ["Ge", 0.875, 0.875, 0.2573], ["Ge", 0.0, 0.0, 0.2205], ["Ge", 0.25, 0.25, 0.2205], ["Ge", 0.0, 0.5, 0.2205], ["Ge", 0.25, 0.75, 0.2205], ["Ge", 0.5, 0.0, 0.2205], ["Ge", 0.75, 0.25, 0.2205], ["Ge", 0.5, 0.5, 0.2205], ["Ge", 0.75, 0.75, 0.2205], ["Ge", 0.125, 0.375, 0.1838], ["Ge", 0.375, 0.125, 0.1838], ["Ge", 0.125, 0.875, 0.1838], ["Ge", 0.375, 0.625, 0.1838], ["Ge", 0.625, 0.375, 0.1838], ["Ge", 0.875, 0.125, 0.1838], ["Ge", 0.625, 0.875, 0.1838], ["Ge", 0.875, 0.625, 0.1838], ["Ge", 0.0, 0.25, 0.147], ["Ge", 0.25, 0.0, 0.147], ["Ge", 0.0, 0.75, 0.147], ["Ge", 0.25, 0.5, 0.147], ["Ge", 0.5, 0.25, 0.147], ["Ge", 0.75, 0.0, 0.147], ["Ge", 0.5, 0.75, 0.147], ["Ge", 0.75, 0.5, 0.147], ["Ge", 0.125, 0.125, 0.1103], ["Ge", 0.375, 0.375, 0.1103], ["Ge", 0.125, 0.625, 0.1103], ["Ge", 0.375, 0.875, 0.1103], ["Ge", 0.625, 0.125, 0.1103], ["Ge", 0.875, 0.375, 0.1103], ["Ge", 0.625, 0.625, 0.1103], ["Ge", 0.875, 0.875, 0.1103], ["Ge", 0.9999, 0.9996, 0.0719], ["Ge", 0.2502, 0.2494, 0.074], ["Ge", 0.9965, 0.5039, 0.0739], ["Ge", 0.2501, 0.7493, 0.0722], ["Ge", 0.4996, 0.001, 0.075], ["Ge", 0.7484, 0.2502, 0.0729], ["Ge", 0.5006, 0.4994, 0.0715], ["Ge", 0.7516, 0.7482, 0.0729], ["Ge", 0.1227, 0.3758, 0.0394], ["Ge", 0.3766, 0.1247, 0.038], ["Ge", 0.1262, 0.8749, 0.034], ["Ge", 0.3745, 0.6238, 0.0339], ["Ge", 0.6257, 0.3732, 0.0339], ["Ge", 0.8706, 0.124, 0.0355], ["Ge", 0.6251, 0.8789, 0.0388], ["Ge", 0.8694, 0.6196, 0.0343], ["Ge", 0.984, 0.2709, 0.0027], ["Ge", 0.2756, 0.9863, 0.0001], ["Ge", 0.0154, 0.7285, 0.9995], ["Ge", 0.2265, 0.5073, 0.0003], ["Ge", 0.5154, 0.2252, 0.9995], ["Ge", 0.7253, 0.0151, 0.999], ["Ge", 0.4891, 0.7743, 0.0018], ["Ge", 0.7675, 0.4738, 0.9949], ["O", 0.4463, 0.2617, 0.9599], ["O", 0.6177, 0.9573, 0.7375], ["Y", 0.1183, 0.3931, 0.6559], ["O", 0.0764, 0.6065, 0.5482], ["O", 0.6226, 0.4325, 0.6781], ["O", 0.7714, 0.7058, 0.4077], ["Sr", 0.8558, 0.04, 0.4285], ["Sr", 0.543, 0.1741, 0.45], ["Sr", 0.3052, 0.9966, 0.737], ["O", 0.2486, 0.0435, 0.9583], ["O", 0.531, 0.1109, 0.8861], ["O", 0.9222, 0.352, 0.5592], ["O", 0.2956, 0.8377, 0.6037], ["Sr", 0.2295, 0.2603, 0.4706], ["Y", 0.5557, 0.276, 0.9095], ["O", 0.1139, 0.6096, 0.9886], ["Y", 0.7578, 0.7206, 0.4637], ["Sr", 0.0911, 0.5999, 0.9227], ["O", 0.8753, 0.3639, 0.9824], ["Sr", 0.1001, 0.0982, 0.8546], ["O", 0.2519, 0.4457, 0.959], ["O", 0.5505, 0.0147, 0.6516], ["Sr", 0.0797, 0.5092, 0.735], ["O", 0.7207, 0.9009, 0.8398], ["O", 0.263, 0.7125, 0.9195], ["Sr", 0.6735, 0.9272, 0.5169], ["O", 0.6607, 0.715, 0.7747], ["O", 0.7202, 0.5296, 0.9559], ["Y", 0.6148, 0.0802, 0.6021], ["O", 0.057, 0.9923, 0.4053], ["Y", 0.508, 0.8388, 0.7734], ["O", 0.4823, 0.7489, 0.889], ["O", 0.2741, 0.9475, 0.8737], ["Y", 0.2393, 0.2433, 0.9475], ["Y", 0.9002, 0.8468, 0.8587], ["O", 0.0612, 0.4689, 0.8735], ["Sr", 0.7373, 0.9761, 0.6814], ["O", 0.9226, 0.3928, 0.646], ["Sr", 0.4531, 0.9254, 0.9219], ["O", 0.0512, 0.2155, 0.9651], ["Y", 0.682, 0.6115, 0.5365], ["O", 0.1324, 0.5752, 0.6778], ["Sr", 0.2394, 0.2514, 0.5952], ["O", 0.7968, 0.0238, 0.6179], ["Sr", 0.5143, 0.8079, 0.631], ["O", 0.7188, 0.154, 0.7874], ["Sr", 0.6246, 0.718, 0.8461], ["O", 0.7197, 0.6002, 0.592], ["O", 0.6215, 0.139, 0.5086], ["Y", 0.8395, 0.643, 0.7708], ["Sr", 0.0011, 0.7607, 0.5173], ["O", 0.4153, 0.1266, 0.5886], ["O", 0.4502, 0.0256, 0.7876], ["O", 0.4708, 0.0262, 0.4098], ["O", 0.2053, 0.9659, 0.683], ["O", 0.8113, 0.6828, 0.8823], ["Sr", 0.3831, 0.9491, 0.5584], ["O", 0.8104, 0.7638, 0.5361], ["Y", 0.0621, 0.1264, 0.6964], ["Sr", 0.2741, 0.7336, 0.6885], ["Sr", 0.9292, 0.7006, 0.6806], ["O", 0.1275, 0.6616, 0.7775], ["Sr", 0.1826, 0.6482, 0.6003], ["O", 0.902, 0.5073, 0.809], ["O", 0.0929, 0.1597, 0.6383], ["O", 0.4237, 0.7473, 0.8159], ["Sr", 0.8465, 0.4603, 0.8711], ["O", 0.3791, 0.3676, 0.3846], ["Y", 0.3045, 0.7548, 0.8644], ["Sr", 0.8695, 0.1405, 0.9323], ["Sr", 0.1221, 0.9386, 0.6268], ["O", 0.2528, 0.5724, 0.8363], ["Sr", 0.2533, 0.2734, 0.7595], ["Sr", 0.4542, 0.2725, 0.534], ["Sr", 0.0603, 0.8688, 0.7731], ["O", 0.9497, 0.6656, 0.466], ["O", 0.1232, 0.0844, 0.7502], ["O", 0.5505, 0.7422, 0.9619], ["Sr", 0.4326, 0.5904, 0.9291], ["O", 0.3035, 0.4781, 0.748], ["O", 0.5422, 0.5301, 0.4101], ["Sr", 0.7394, 0.3092, 0.5311], ["Y", 0.9225, 0.4816, 0.4537], ["Sr", 0.9266, 0.1804, 0.7716], ["Sr", 0.8103, 0.3581, 0.6951], ["Sr", 0.7214, 0.1061, 0.849], ["Sr", 0.7844, 0.9215, 0.7791], ["O", 0.9779, 0.7626, 0.9566], ["Sr", 0.4144, 0.437, 0.6923], ["O", 0.9243, 0.7597, 0.8095], ["O", 0.8788, 0.8843, 0.3773], ["O", 0.8772, 0.1339, 0.71], ["O", 0.8596, 0.5449, 0.722], ["O", 0.2437, 0.2545, 0.8224], ["Sr", 0.8949, 0.2176, 0.6094], ["O", 0.0269, 0.5425, 0.4053], ["Y", 0.0537, 0.6122, 0.8305], ["O", 0.5737, 0.4516, 0.5408], ["O", 0.2056, 0.2337, 0.896], ["O", 0.7437, 0.2729, 0.893], ["O", 0.684, 0.257, 0.5914], ["Y", 0.2473, 0.3888, 0.8622], ["O", 0.2278, 0.7853, 0.4103], ["O", 0.2773, 0.0461, 0.4712], ["Sr", 0.6382, 0.6357, 0.6989], ["O", 0.5974, 0.72, 0.4958], ["O", 0.3881, 0.8859, 0.9863], ["Y", 0.2646, 0.9961, 0.421], ["O", 0.4291, 0.3988, 0.8889], ["O", 0.9076, 0.8015, 0.7365], ["O", 0.7568, 0.5172, 0.4847], ["O", 0.3491, 0.9065, 0.3645], ["Y", 0.5668, 0.1243, 0.7548], ["O", 0.8099, 0.9017, 0.4679], ["O", 0.9536, 0.022, 0.8123], ["O", 0.4318, 0.3244, 0.4746], ["O", 0.3084, 0.328, 0.6511], ["Sr", 0.3826, 0.0959, 0.8433], ["O", 0.3538, 0.7831, 0.7452], ["Y", 0.3108, 0.6261, 0.783], ["Sr", 0.126, 0.8947, 0.9216], ["O", 0.8728, 0.3773, 0.3887], ["O", 0.041, 0.3825, 0.4819], ["Sr", 0.0189, 0.751, 0.4148], ["O", 0.7762, 0.9604, 0.9599], ["O", 0.9575, 0.005, 0.8926], ["O", 0.7288, 0.773, 0.6613], ["O", 0.2349, 0.1856, 0.4056], ["O", 0.5807, 0.9081, 0.5753], ["Y", 0.0851, 0.4167, 0.5375], ["Sr", 0.6069, 0.4383, 0.6131], ["Sr", 0.523, 0.5103, 0.4707], ["O", 0.411, 0.1839, 0.7238], ["O", 0.006, 0.757, 0.6212], ["O", 0.4485, 0.6498, 0.6698], ["O", 0.2359, 0.2984, 0.5348], ["Sr", 0.9215, 0.528, 0.5977], ["O", 0.7229, 0.1975, 0.4098], ["O", 0.0811, 0.756, 0.869], ["Sr", 0.7607, 0.7388, 0.9413], ["Sr", 0.801, 0.8123, 0.6008], ["Sr", 0.3756, 0.1261, 0.6608], ["O", 0.6256, 0.1273, 0.982], ["O", 0.091, 0.3103, 0.712], ["O", 0.1328, 0.4374, 0.6005]]}, "definitions": "The barrier for holes is the channel's valence edge less the insulator's, and that for electrons is the insulator's conduction edge less the channel's. By our own rule, the glass's valence edge passes over one filled level for every 20 anions, which in oxides usually puts it 0.2 to 0.7 eV under the highest, and with nitrogen can put it further. Its conduction edge passes over up to as many empty levels that are spread over fewer than ten atoms.", "run_times": ["r²SCAN and HSE06 on the channel's crystal in our DFT code (8 atoms): 44 s on 16 vCPUs (Intel Xeon).", "melt, quench and vibrations of the glass with PET-MAD, 6 runs (101 atoms): 1,297 to 1,345 s each on 4 vCPUs (AMD EPYC).", "r²SCAN relaxation of the glass in our DFT code, 6 runs (101 atoms): 209 to 614 s each on 16 vCPUs (AMD EPYC, Intel Xeon).", "levels of the glass in our DFT code, once with HSE06 and twice with dielectric-dependent PBE0, 6 runs (101 atoms): 263 to 509 s each on 16 vCPUs (AMD EPYC, Intel Xeon).", "melt and quench of the insulator on the channel with PET-MAD, 10 runs (233 atoms): 493 to 1,026 s each on 16 vCPUs (AMD EPYC, Intel Xeon).", "r²SCAN relaxation of the stack in our DFT code, 10 runs (233 atoms): 293 to 1,273 s each on 16 vCPUs (AMD EPYC, Intel Xeon)."]}